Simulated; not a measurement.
{"formula": "Sr2Ca(BO3)2", "space_group": "R-3m", "property": "spin–orbit splittings at the band edges", "method": {"name": "r²SCAN with spin–orbit coupling", "program": "dft", "known_error": "In our tests on 11 semiconductors with no atom heavier than tellurium, r²SCAN's split-off energies were typically 5% under the measured ones (in Carrier and Wei, arXiv:cond-mat/0403409), while its gaps are usually too narrow, and its spin splittings have had only one test against measurement (Sakano et al., arXiv:1205.3005)."}, "notes": ["The bands, and so the gap, were made self-consistent with spin–orbit coupling, with no atom moved.", "The crystal has an inversion, which with time reversal keeps every level twofold, so no band's spins are split.", "The remaining notes are on the crystal's structure and ground state.", "The gap in r²SCAN is typically 20 to 30% too narrow, by our tests."], "caution": "The crystal's structure or ground state is in some doubt; see the notes after the results.", "values": {"r²SCAN_gap_without_the_coupling_eV": 4.18, "r²SCAN_gap_with_the_coupling_eV": 4.18, "valence_top_at": "Γ", "conduction_bottom_at": "Γ", "valence_spin_splitting_meV": 0, "valence_spin_splitting_coefficient_α_eV_Å": 0, "conduction_spin_splitting_meV": 0, "conduction_spin_splitting_coefficient_α_eV_Å": 0}, "structure": {"cell": {"a": 5.293, "c": 17.506}, "sites": [["Sr", "6c", 0, 0, 0.2103], ["Ca", "3a", 0, 0, 0], ["B", "6c", 0, 0, 0.4224], ["O", "18h", 0.1504, 0.8496, 0.5773]], "relaxed_in": "r²SCAN", "starting_structure": "a calculated one from the Open Quantum Materials Database"}, "ground_state": {"method": "r²SCAN", "program": "dft", "energy_above_hull_meV_per_atom": 30, "magnetic_order": "none"}, "notes_on_the_results": {"notes": ["Without the coupling, neither edge is a threefold level that lies clear of the other bands, so no split-off energy is given.", "The remaining notes are on the crystal's structure and ground state.", "Another structure of this formula, one from OQMD in space group C2/m, lies 27 meV per atom below the crystal."]}, "run_times": {"this_property": ["r²SCAN+SOC single point with band energies (11 atoms, 108 k-points, with a search for the band edges over many further k-points): 7 s on 16 vCPUs (AMD EPYC)."]}}